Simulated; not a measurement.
{"formula": "Rb3CaCe2S6", "space_group": "C2/m", "property": "plasma frequency and Fermi velocity", "method": {"name": "r²SCAN+rVV10", "program": "The DFT code and BoltzTraP2 26.3.1", "known_error": "In our tests on 28 metals, its plasma frequencies missed the measured ones by 13% in the median and were mostly too high, most of all in the magnets Fe and FeSn, at 1.7 and 2.6 times the measured."}, "notes": ["BoltzTraP2 interpolated the bands from 463 irreducible k-points. The sums over the Fermi surface are at 300 K, without spin–orbit coupling, averaged over magnetic domains. The plasma frequency is Drude's, unscreened. All electrons are taken to have one mean free path λ, which isn't calculated. Correlations that make electrons heavier are left out.", "These are the figures of the magnetic order that is given, and can change much with that order.", "Where Ce's 4f states lie at the Fermi level, their correlation can make the real velocity and plasma frequency far lower.", "The remaining notes are on the crystal's structure and ground state.", "r²SCAN leaves the 4f electron of trivalent Ce at the Fermi level, which can make an insulator a metal. A partly filled 4f shell has several states in r²SCAN, and a calculation can end in one that is up to 0.1 eV per atom above the lowest.", "r²SCAN+rVV10 can give a metal moments that are too large, or that the real one lacks, and can choose the wrong order."], "caution": "Some of these results are doubtful; see the notes after them.", "values": {"plasma_frequency_eV": 0.13, "rms_fermi_velocity_1e5_m_per_s": 0.11, "resistivity_times_mean_free_path_1e-16_ohm_m2": 375, "lowest_plasma_frequency_eV": 0.02, "highest_plasma_frequency_eV": 0.19, "resistivity_times_mean_free_path_along_best_axis_1e-16_ohm_m2": 170, "resistivity_times_mean_free_path_along_worst_axis_1e-16_ohm_m2": null}, "structure": {"cell": {"a": 7.215, "b": 12.488, "c": 7.947, "beta": 107.58}, "sites": [["Rb", "2a", 0, 0, 0], ["Rb", "4g", 0, 0.337, 0], ["Ca", "2d", 0, 0.5, 0.5], ["Ce", "4h", 0, 0.1671, 0.5], ["S", "4i", 0.2236, 0, 0.6948], ["S", "8j", 0.2362, 0.3289, 0.6963]], "relaxed_in": "r²SCAN+rVV10", "starting_structure": "a calculated one from the Alexandria database"}, "ground_state": {"method": "r²SCAN+rVV10", "program": "dft", "energy_above_hull_meV_per_atom": 0, "magnetic_order": "antiferromagnetic", "kind_of_order_is_decided_in_this_method": false}, "notes_on_the_results": {"notes": ["The plasma frequency is 0.19 eV along b, 0.11 along a and 0.02 normal to the ab plane, with a root mean square of 0.13. On their own k-mesh, these sums have 1.41 states per eV and atom at the Fermi level.", "The resistivity times λ is 170 × 10⁻¹⁶ Ω m² along b, 505 along a and 7500 normal to the ab plane, with a harmonic mean of 375. A product of over 999 isn't given as a value, since it is only rough, and the k-mesh's noise can make it far too low.", "A plasma frequency under 0.2 eV may be mostly the k-mesh's noise.", "The remaining notes are on the crystal's structure and ground state.", "The magnetic order is undecided, since the lowest states are too close to rank with confidence.", "The magnetic order is in doubt, since the runs that ranked the orders may have filled the orbitals differently.", "The ground state's Fermi level lies less than 0.1 eV above a gap of about 1.3 eV, with 2 electrons between them for every 24 atoms, and less than 0.1 eV below a gap of about 0.6 eV, with 2 holes between them for every 24 atoms."]}, "run_times": {"this_property": ["r²SCAN+rVV10 single point with band energies, 5 runs (24 atoms, 144 k-points, spin-polarised): from 97 s (bands at 61 k-points) to 4.7 min (bands at 320 k-points) on 16 vCPUs, summing to 13 min.", "BoltzTraP2, band interpolation and Boltzmann transport, 3 runs (24 atoms, 4 bands): from 2 s (61 irreducible k-points) to 2 s (463 irreducible k-points) on 4 vCPUs (Intel Xeon), summing to 6 s.", "Together these used 3.4 vCPU-hours."]}}